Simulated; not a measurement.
{"formula": "K2Sm2IrO7", "space_group": "R-3c", "property": "lattice thermal conductivity", "of": {"temperature_K": 600}, "method": {"name": "the phonons' Boltzmann equation with three-phonon, four-phonon and isotope scattering but none by spins, and wave-like tunnelling between branches, on forces from r²SCAN", "program": "Our DFT code, phono3py 4.13 and FourPhonon 1.3, with our own scripts for the force constants", "known_error": "In our test of r²SCAN near 300 K on 7 crystals with such strongly damped phonons, it was typically a factor of 1.4 from the measured value, and mostly too low. None of those was a metal or a magnet, or held hydrogen."}, "notes": ["The crystal is taken as perfectly ordered, and any mixing of its elements on one kind of site, as in a solid solution, would usually lower the conductivity, and greatly if their masses differ widely.", "The conductivity is a mean over directions, for the perfect lattice as it is at 0 K, whether or not that survives to this temperature.", "The force constants were fitted to the forces in 30 randomly displaced supercells, with Born charges found by perturbation theory in our DFT code with PBEsol+U, on the crystal as relaxed in that, with a U of 2.5 eV on Ir.", "The strongest bonds set the cubic forces' share, which says little of a loosely held atom.", "The carriers' medians are weighted by the heat that each mode carries, and that of the free path needn't be the product of the other two. These medians follow whichever modes still carry the heat, so more scattering can raise them.", "Branches are counted from the lowest at each wavevector.", "The phonons' mesh has 243 wavevectors, and a listed mode's share of the heat is that of all its equivalent wavevectors together. The modes nearest Γ also stand for the longer waves that the mesh misses, so their shares, and those of the lowest frequencies, depend on the mesh. The four-phonon rates are sampled at random, so the lifetime and share of a mode that is scattered mostly that way can be far off.", "Tunnelling between branches is in the conductivity, and is left out of the shares of the heat and of the medians.", "The 4f levels of Sm, which scatter phonons and hold heat in a real crystal, are left out.", "An element's sites are numbered in the order in which the structure lists them.", "The heat capacity and the diffusivity too are the vibrations' alone.", "Wavevectors q are in the reciprocal axes of the conventional cell.", "Our tests of these vibrations against measurement had no crystal with a partly filled 4f shell in the core.", "The values leave out spin–orbit coupling.", "The remaining notes are on the crystal's structure and ground state.", "Sm is calculated as trivalent, with its 4f electrons held in the core, so their moment and levels are left out. Its PAW file is pslibrary's, regenerated with an added f projector that was set by agreement with VASP.", "Sm's empty 4f level may really lie below the conduction band, and narrow the gap.", "The ground state's values with spin–orbit coupling are our DFT code's without it, plus the changes that VASP finds in r²SCAN, since our DFT code can't add it with our PAW files that hold 4f electrons in the core.", "The magnetic orders were compared without spin–orbit coupling, which is strong on Ir, and can change which is lowest.", "r²SCAN can choose the wrong magnetic order, or give one to a crystal that really has none."], "caution": "Some of these results are doubtful; see the notes after them.", "structure": {"cell": {"a": 5.635, "c": 37.738}, "sites": [["K", "12c", 0, 0, 0.0869], ["Sm", "12c", 0, 0, 0.191], ["Ir", "6b", 0, 0, 0], ["O", "6a", 0, 0, 0.25], ["O", "36f", 0.0121, 0.4226, 0.1938]], "relaxed_in": "r²SCAN", "starting_structure": "a calculated one from the Materials Project"}, "values": {"conductivity_W_per_m_K": 1.5, "conductivity_by_axis_W_per_m_K": {"a": 1.4, "b": 1.4, "c": 1.9}, "isotopically_pure_conductivity_W_per_m_K": 1.5, "conductivity_in_100_nm_grains_W_per_m_K": 1.3, "conductivity_by_axis_within_one_100_nm_grain_W_per_m_K": {"a": 1.2, "b": 1.2, "c": 1.6}, "frequency_below_which_heat_is_carried_in_100_nm_grains_cm-1": {"50%": 50, "90%": 148}, "percent_of_heat_by_the_lowest_three_branches_in_100_nm_grains": 57, "lattice_thermal_diffusivity_mm2_per_s": 0.57, "isochoric_heat_capacity_MJ_per_m3_K": 2.71, "heat_carriers": {"median_free_path_nm": 14, "median_speed_km_per_s": 2.3, "median_lifetime_ps": 5.4, "percent_of_heat_capacity_that_carries_half_the_heat": 0.44}, "frequency_below_which_heat_is_carried_cm-1": {"50%": 46, "90%": 128}, "percent_of_heat_by_frequency_cm-1": {"0 to 50": 57, "50 to 100": 31, "100 to 150": 5, "150 to 200": 2, "200 to 250": 1, "250 to 300": 0, "over 300": 5}, "percent_of_heat_by_branch": {"1": 22, "2": 23, "3": 16, "4": 7, "5": 16, "6": 1, "7 to 72": 14}, "modes_that_carry_the_most_heat": [{"branch": 3, "at": "q = (1/9, 0, 0)", "equivalent_wavevectors": 6, "frequency_cm-1": 33, "speed_km_per_s": 4.0, "lifetime_ps": 13, "percent_of_heat": 8.7}, {"branch": 1, "at": "q = (1/9, 0, 0)", "equivalent_wavevectors": 6, "frequency_cm-1": 17, "speed_km_per_s": 2.3, "lifetime_ps": 27, "percent_of_heat": 5.9}, {"branch": 2, "at": "q = (1/9, 0, 0)", "equivalent_wavevectors": 6, "frequency_cm-1": 20, "speed_km_per_s": 2.6, "lifetime_ps": 16, "percent_of_heat": 4.5}, {"branch": 5, "at": "q = (0, 1/9, 1)", "equivalent_wavevectors": 6, "frequency_cm-1": 56, "speed_km_per_s": 4.5, "lifetime_ps": 5.0, "percent_of_heat": 4.3}, {"branch": 2, "at": "q = (0, 1/9, 1)", "equivalent_wavevectors": 6, "frequency_cm-1": 30, "speed_km_per_s": 2.5, "lifetime_ps": 14, "percent_of_heat": 3.7}, {"branch": 5, "at": "q = (1/9, 0, 1)", "equivalent_wavevectors": 6, "frequency_cm-1": 56, "speed_km_per_s": 4.4, "lifetime_ps": 4.4, "percent_of_heat": 3.7}, {"branch": 2, "at": "q = (1/9, 0, 1)", "equivalent_wavevectors": 6, "frequency_cm-1": 31, "speed_km_per_s": 2.5, "lifetime_ps": 13, "percent_of_heat": 3.6}, {"branch": 1, "at": "q = (1/9, 0, 1)", "equivalent_wavevectors": 6, "frequency_cm-1": 29, "speed_km_per_s": 2.5, "lifetime_ps": 13, "percent_of_heat": 3.4}], "heat_capacity_weighted_anharmonic_linewidth_percent_of_frequency": 7.7, "cubic_forces_at_classical_thermal_displacements_percent_of_harmonic": 23, "four_phonon_percent_of_heat_carrying_phonons_scattering": 16, "tunnelling_percent_of_conductivity": 26}, "ground_state": {"method": "r²SCAN", "program": "our DFT code", "energy_above_hull_meV_per_atom": 0, "magnetic_order_without_4f_moments": "antiferromagnetic"}, "notes_on_the_results": {"notes": ["The forces are those of the antiferromagnetic state that was calculated, at 0 K. Its spins then have less symmetry than the crystal, so the fit averages the force constants over their domains, and misses the harmonic forces by 0.7%. Heat that the spins carry is left out, and so is their scattering of phonons. That scattering would lower the lattice's part, above all where the spins are disordered. In our test at 300 K, MnF₂, MnO and MnTe, and NiO and Fe₂O₃ with a U, came out at 0.7 to 1.4 times their measured conductivities, but Cr₂O₃ at 3.4 times.", "The conductivity would be 15% higher without four-phonon scattering, and unchanged in the relaxation-time approximation.", "Our own correction for the longest sound waves, which phono3py's mesh samples poorly, gives 14% of the conductivity.", "The grains' walls are taken to scatter every phonon. The conductivity in grains includes 0.40 W/(m K) of tunnelling, which was calculated again with the walls' scattering added to the modes' widths. The values by axis within one grain include tunnelling.", "Tunnelling isn't calculated again for the mean values without four-phonon scattering and with one isotope of each element, but is held at 0.40 W/(m K).", "By the fitted force constants, the lowest optical mode at Γ is 55 cm⁻¹, moving the atoms mostly perpendicular to c, with 48% of its kinetic energy on Sm, 35% on Ir and 15% on O (15% on O2); and the lowest mode of the waves that double the cell, at q = (0, 0, 3/2), is 35 cm⁻¹, moving the atoms mostly perpendicular to c, with 45% of its kinetic energy on Sm, 30% on Ir and 16% on O (14% on O2). Under 40 cm⁻¹ the fit can be off by tens of cm⁻¹, and can hide a weak instability. A mode can be low because its atoms are heavy, so these shares needn't show which atom is held most loosely.", "At 600 K its phonons are strongly damped. Heat then also shifts their frequencies, which is left out, and can change the value by a third or more.", "A separate calculation of its harmonic spectrum, by frozen waves, found no imaginary mode at its own wavevectors.", "The remaining notes are on the crystal's structure and ground state.", "Without a U, the gap in r²SCAN of a compound with moments on an open d shell can be several times too narrow."]}, "run_times": {"this_property": ["Drawing of randomly displaced supercells: 3 s on 4 vCPUs (AMD EPYC).", "Our DFT code, r²SCAN single point, 34 runs (spin-polarised): from 55 s (144 atoms, 3 k-points) to 7.7 min (240 atoms, 12 k-points) on 16 vCPUs (AMD EPYC), summing to 88 min.", "Our DFT code, PBEsol+U single point, 3 runs (48 atoms, spin-polarised): from 27 s (18 k-points) to 79 s (96 k-points) on 16 vCPUs (AMD EPYC), summing to 2.6 min.", "Our DFT code, PBEsol+U relaxation (48 atoms, 30 k-points, spin-polarised, 6 steps): 2.4 min on 16 vCPUs (AMD EPYC).", "Our DFT code, PBEsol+U single point with band energies, 2 runs (48 atoms, 60 k-points, spin-polarised): 79 s (bands at 31 k-points) and 2.5 min (bands at 89 k-points) on 16 vCPUs (AMD EPYC).", "Our DFT code, PBEsol+U DFPT permittivity and Born charges with their ground state (48 atoms, 60 k-points, 160-point k-mesh for the field's response in a reduced basis, spin-polarised): 31 min on 32 vCPUs (Intel Xeon).", "phono3py and FourPhonon, phonon Boltzmann transport with three-phonon scattering and randomly sampled four-phonon processes, after a fit of force constants to given forces (24 atoms, 243 three-phonon q-points): 6.8 min on 16 vCPUs (AMD EPYC).", "Together these used 44 vCPU-hours."]}}